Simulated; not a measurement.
{"formula": "CdTe", "space_group": "P6_422", "property": "dielectric response", "method": {"name": "r²SCAN perturbation theory for the field, and r²SCAN+rVV10 finite displacements for the vibrations, at 0 K", "program": "dft", "known_error": "In our tests against measurements, in r²SCAN, electronic permittivities of main-group and closed-shell compounds were typically 4% too high (65 crystals), and static ones under 20 were 4% off (85, mostly measured at room temperature)."}, "notes": ["In our tests on crystals that have gaps under 1.5 eV and no Pb or Bi, the electronic permittivity was up to 40% off.", "The indices and the reflectance, at normal incidence, hold well below the gap and above the vibrations, and the polarisability is by Clausius and Mossotti's relation. A single permittivity is a mean over directions, and the single index and the reflectance follow from the mean electronic permittivity. The principal indices are listed lowest first, and the birefringence is their spread.", "Tensors have x along a and y in the plane of a and b, and a Born tensor is that of the atom at its site's listed position, with a row for each direction of the field.", "The listed frequencies are harmonic, at Γ and transverse, with each degenerate set given once. Stability away from Γ wasn't calculated.", "The static permittivity is for a cell that keeps its shape, so it leaves out any part from a piezoelectric strain.", "The values leave out spin–orbit coupling.", "The remaining notes are on the crystal's structure and ground state.", "A real form can lie above another if it is made at high pressure or temperature. DFT can also misrank two forms, as r²SCAN puts rutile above anatase, and hcp Co above bcc.", "Without spin–orbit coupling, a narrow gap in r²SCAN+rVV10 of a compound of Sb, Te, Hg or Tl can be too wide as well as too narrow."], "caution": "Some of these results are doubtful; see the notes after them.", "structure": {"cell": {"a": 4.526, "c": 10.426}, "sites": [["Cd", "3c", 0.5, 0, 0], ["Te", "3d", 0.5, 0, 0.5]], "relaxed_in": "r²SCAN+rVV10", "starting_structure": "a calculated one from the Materials Project"}, "values": {"static_permittivity": 17.7, "electronic_permittivity": 9.92, "ionic_permittivity": 7.79, "refractive_index": 3.15, "principal_refractive_indices": [3.03, 3.03, 3.376], "birefringence": 0.346, "reflectance_below_the_gap": 0.268, "electronic_polarisability_Å3_per_formula_unit": 11.0, "static_permittivity_tensor": [[18.0, 0, 0], [0, 18.0, 0], [0, 0, 17.2]], "electronic_permittivity_tensor": [[9.18, 0, 0], [0, 9.18, 0], [0, 0, 11.4]], "born_charges_e": [{"site": "Cd", "mean": 2.51, "tensor": [[1.79, 0, 0], [0, 3.0, 0], [0, 0, 2.75]]}, {"site": "Te", "mean": -2.51, "tensor": [[-1.7, 0, 0], [0, -3.09, 0], [0, 0, -2.75]]}], "infrared_active_frequencies_cm-1": [32, 115, 132, 141], "permittivity_that_each_adds": [3.19, 0.26, 1.93, 2.41], "other_optical_frequencies_cm-1": [10, 35, 92, 101, 152, 167], "highest_polar_longitudinal_frequency_cm-1": 168}, "measured": ["Measured on CdTe (phase not stated): electronic permittivity 7.2 (single crystal, 80 K, polished on pitch, infrared reflectivity).", "Measured on CdTe (zincblende, F-43m): electronic permittivity 7.18.", "Measured on CdTe (zincblende, F-43m): electronic permittivity 7.1 (300 K).", "Measured on CdTe (F-43m): highest zone-centre phonon 141 cm⁻¹ (Raman scattering).", "Measured on CdTe (F-43m): refractive index 2.75 (at 1400 nm).", "Measured on CdTe (F-43m): refractive index 2.84 (at 1000 nm, 295 K).", "Measured on CdTe (zincblende, F-43m): static permittivity 10.2 (300 K).", "Measured on CdTe (zincblende, F-43m): static permittivity 10.4.", "Measured on CdTe (F-43m): static permittivity 10.6 (297 K, from infrared measurement).", "Measured on CdTe (F-43m): zone-centre LO phonon 171 cm⁻¹ (300 K).", "Measured on CdTe (zinc-blende, F-43m): zone-centre LO phonon 173 cm⁻¹ (80 K, Raman scattering).", "Measured on CdTe (zincblende, F-43m): zone-centre LO phonon 21 meV (approximate)."], "ground_state": {"method": "r²SCAN+rVV10", "program": "dft", "energy_above_hull_meV_per_atom": 72, "magnetic_order": "none"}, "notes_on_the_results": {"notes": ["Of the 7.79 that the ions add to the mean permittivity, 3.19 comes from the vibration at 32 cm⁻¹ (kinetic energy 64% Cd and 36% Te), 2.41 from that at 141 cm⁻¹ (64% Cd and 36% Te) and 1.93 from that at 132 cm⁻¹ (53% Cd and 47% Te). The polar vibrations' mean frequency, weighted by what each adds and taken over inverse squares, is 48 cm⁻¹.", "The lowest optical vibration's kinetic energy is 78% Cd and 22% Te, and the highest one's 56% Te and 44% Cd.", "The lowest frequency is too near zero to tell whether the crystal would distort, since for such a vibration a real one under 20 cm⁻¹ can't be told from an imaginary one.", "The remaining notes are on the crystal's structure and ground state.", "The crystal's relaxation began in space group P3_121 with 6 atoms in the primitive cell, and ended within 0.03 Å of the higher symmetry of space group P6_422.", "The crystal lies 72 meV per atom above another structure of this formula, a measured one (COD 9008840) in space group F-43m."]}, "run_times": {"this_property": ["r²SCAN+rVV10 finite-difference Γ-point phonons with their ground state (6 atoms, 243 k-points): 82 s on 16 vCPUs (AMD EPYC).", "r²SCAN DFPT permittivity and Born charges with their ground state (6 atoms, 243 k-points, 1,176-point k-mesh for the field's response in a reduced basis): 2.5 min on 16 vCPUs (AMD EPYC).", "Together these used 63 vCPU-minutes."]}}